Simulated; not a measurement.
{"formula": "SrMgBe2F8", "space_group": "C2/m", "property": "relaxed structure and formation energy", "method": {"name": "r²SCAN", "program": "dft", "known_error": "On oxides and halides in our tests, it missed measured formation enthalpies by 0.07 eV per atom and volumes by 1% on average. Its competing phases and elements may have used any of our builds. Put on one zero, their energies agreed within 0.13 meV per atom in nine of ten, but about one magnetic run in fifty ended in another state."}, "notes": ["A learned potential took the relaxation's first steps, and DFT finished it. No distortion of lower symmetry was looked for, except any that an order of spins or orbitals brings, so the crystal may be unstable against one.", "The hull is built from a list of measured and predicted phases of these elements, in the same method. Most of those were relaxed by a learned potential and then loosely by DFT, which in a few left the potential's cell as it was.", "A label such as F1 counts that element's sites, in the structure's order.", "The formation energy is relative to fcc Sr (ferromagnetic in r²SCAN, unlike the real metal; the moments lower that metal by about 8 meV per Sr atom), hcp Mg, hcp Be and F₂ molecules.", "Our list of phases has no other structure of this formula, so none was compared.", "The gap of a halide in r²SCAN is typically 25 to 35% too narrow, by our tests."], "values": {"formation_energy_eV_per_atom": -3.767, "energy_above_hull_meV_per_atom": 31, "cohesive_energy_eV_per_atom": 5.28, "band_gap_eV": 7.78, "gap_is_direct": true, "least_direct_gap_eV": 7.78, "density_g_per_cm3": 3.13, "volume_Å3_per_atom": 12.45, "magnetic_order": "none", "dimensions_of_bonding": 3, "is_polar": false, "nearest_neighbours_Å": {"Be–F": 1.51, "Mg–F": 1.91, "Sr–F": 2.49}, "neighbours": {"Sr": "10 F (4 at 2.49, 2 at 2.51 and 4 at 3.09 Å)", "Mg": "6 F (2 at 1.91 and 4 at 2.01 Å) [MgF₆ octahedron, angles 83 to 97°]", "Be": "4 F (1 at 1.51 and 3 at 1.56 Å) [BeF₄ tetrahedron, angles 106 to 116°]", "F1": "1 Be at 1.51 Å and 1 Mg at 1.91 Å", "F2": "1 Be at 1.56 Å and 3 Sr (1 at 2.51 and 2 at 3.09 Å)", "F3": "1 Be at 1.56 Å, 1 Mg at 2.01 Å and 1 Sr at 2.49 Å"}, "shortest_distances_of_other_pairs_Å": {"Mg–Be": 3.25, "Sr–Be": 3.43, "Sr–Mg": 3.6, "Be–Be": 3.88}, "lowest_mixture_of_other_formulas": [{"formula": "SrBeF4", "space_group": "P2_1/c", "share_of_atoms": 0.5, "formation_energy_eV_per_atom": -3.927, "structure_is_by_analogy": true}, {"formula": "BeF2", "space_group": "P3_121", "share_of_atoms": 0.25, "formation_energy_eV_per_atom": -3.503, "structure_is_from": "the Materials Project"}, {"formula": "MgF2", "space_group": "P4_2/mnm", "share_of_atoms": 0.25, "formation_energy_eV_per_atom": -3.835, "structure_is_from": "the Materials Project"}], "energy_above_that_mixture_meV_per_atom": 31}, "structure": {"cell": {"a": 7.923, "b": 5.241, "c": 7.208, "beta": 93.43}, "sites": [["Sr", "2a", 0, 0, 0], ["Mg", "2c", 0, 0, 0.5], ["Be", "4i", 0.3706, 0, 0.7197], ["F", "4i", 0.2384, 0, 0.5606], ["F", "4i", 0.3029, 0, 0.9181], ["F", "8j", 0.0191, 0.2538, 0.2925]], "relaxed_in": "r²SCAN", "before_relaxation": {"source": "a calculated one from the Alexandria database", "space_group": "C2/m", "cell": {"a": 8.103, "b": 5.314, "c": 7.294, "beta": 92.65}, "sites": [["Sr", "2a", 0, 0, 0], ["Mg", "2c", 0, 0, 0.5], ["Be", "4i", 0.3655, 0, 0.7217], ["F", "4i", 0.2343, 0, 0.5657], ["F", "4i", 0.2978, 0, 0.9195], ["F", "8j", 0.0254, 0.2542, 0.2919]]}}, "notes_on_the_results": {"notes": ["Through its 10 F, Sr shares edges with 6 Sr, 2 Mg and 4 Be, and corners with 2 Be. Through its 6 F, Mg shares edges with 2 Sr, and corners with 6 Be. Through its 4 F, Be shares edges with 2 Sr, and corners with 1 Sr and 3 Mg.", "No moments survive from a start with parallel spins.", "The band gap is direct, at Γ."]}, "run_times": {"relaxation_and_ground_state": ["The learned potential PET-MAD, first guess at the structure, which DFT may not use (12 atoms): 14 s on 4 vCPUs (Intel Xeon).", "r²SCAN single point, 2 runs (12 atoms): 12 s (64 k-points, spin-polarised) and 16 s (288 k-points) on 4 vCPUs (Intel Xeon).", "r²SCAN relaxation (12 atoms, 64 k-points, 5 steps): 9 s on 4 vCPUs (Intel Xeon).", "r²SCAN single point with band energies (12 atoms, 64 k-points, bands at 125 k-points): 6 s on 16 vCPUs (Intel Xeon).", "r²SCAN single point with band energies (12 atoms, 64 k-points, bands at 20 k-points): 7 s on 4 vCPUs (Intel Xeon).", "Together these used 5.5 vCPU-minutes."]}}